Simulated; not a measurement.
{"formula": "La3Zn2", "space_group": "I4/mmm", "property": "optical response and colour of a metal", "method": {"name": "r²SCAN", "program": "dft", "known_error": "In our tests on 21 metals, its reflectance near 633 nm missed the measured one by 4 percentage points in the median, but by 19 to 28 in copper, TiN and AuAl₂, and in an earlier test by 38 in VN."}, "notes": ["The spectrum is that of independent particles, without local fields or spin–orbit coupling. The free electrons' damping isn't calculated, but taken as 0.1 eV. The transitions between bands are smeared by 0.1 eV, and their lifetimes, which would smooth peaks and dips, are left out.", "r²SCAN misplaces the f levels of La, so the transitions from or to them are unreliable."], "caution": "Some of these results are doubtful; see the notes after them.", "structure": {"cell": {"a": 3.815, "c": 19.709}, "sites": [["La", "2a", 0, 0, 0], ["La", "4e", 0, 0, 0.1824], ["Zn", "4e", 0, 0, 0.4049]], "relaxed_in": "r²SCAN", "starting_structure": "a calculated one from the Alexandria database"}, "values": {"unscreened_plasma_energy_of_free_electrons_eV": null, "reflectance_percent": null, "colour_CIELAB": null}, "ground_state": {"method": "r²SCAN", "program": "dft", "energy_above_hull_meV_per_atom": 4, "magnetic_order": "ferrimagnetic", "kind_of_order_is_decided_in_this_method": false}, "notes_on_the_results": {"notes": ["The DFT code's run for the spectrum lost most of the crystal's weak moments, so these figures aren't those of its magnetic state. They aren't given as values.", "The free electrons' plasma energy is 3.40 eV (3.9 across c and 2.2 along c). The plasmon is given for light polarised across c, where the crystal conducts best. With the transitions between bands, the lowest plasmon lies at 11.50 eV, where that polarisation's ε₁ rises through zero and ε₂, with the free electrons' part, is 0.41.", "The transitions between bands give a mean ε₂ of 73 at 0.5 eV, 45 at 1 eV, 23 at 2 eV, 7.6 at 3 eV and 5.5 at 5 eV. Up to 8 eV, it has a local peak of 6.7 at 4.3 eV. For light polarised across c, their ε₂ is already over 1 at 0.3 eV, the lowest energy that is looked at, so no onset is given. A clear window, in which it stays under 1 just above the plasmon, is looked for only where the plasmon lies under 5 eV.", "At 633 nm (1.96 eV) the mean ε is −8.5 + 23i, so that −ε₁/ε₂ is 0.36, and a flat surface reflects 64%, as a mean over polarisations.", "It reflects 66% at 450 nm, 68% at 550 nm and 64% at 650 nm, with a dip to 64% at 633 nm. In daylight that is a lightness L* of 86, with a* = −3 (red is positive and green negative) and b* = 1 (yellow is positive and blue negative), for a chroma of 3.", "An opaque piece absorbs 33% of sunlight (AM1.5G), and a free film 10 nm thick, with its ε averaged over directions, would pass 20% of daylight.", "A sphere of it in water, far smaller than the wavelength, has a cross-section for absorption, in μm² for each μm³, of 17 from 400 to 700 nm and 4.3 from 700 to 1350 nm, as means over photon energy. Between 0.5 and 5 eV its most prominent peak is at 3.78 eV, where it is 90 and ε is −2.8 + 4.1i for the polarisation that absorbs most. The sphere's plasmon needs ε₁ near −3.5 and a small ε₂.", "From 800 to 2500 nm the transitions between bands give a mean ε₂ of 47. Within that range their ε₂ is 73 at 0.5 eV, 58 at 0.75 eV, 45 at 1 eV, 38 at 1.25 eV and 29 at 1.5 eV.", "From 0.3 eV, the lowest energy that is looked at, to 0.85 eV, ε₁ is negative for one polarisation and positive for another. But to count as hyperbolic it has to be larger in size than ε₂ in both, and no such range is 0.05 eV wide. Within that stretch it comes nearest at 0.56 eV, where ε is −42 + 68i across c and 32 + 81i along c.", "The remaining notes are on the crystal's structure and ground state.", "The magnetic order is undecided, since the lowest states are too close to rank with confidence. DFT often gives a metal weak moments that the real one lacks, so this one's may not be real."]}, "run_times": {"this_property": ["r²SCAN single point with independent-particle optics (5 atoms, 784 k-points, 76 empty bands, k·p interpolation between the k-points, spin-polarised): 26 min on 4 vCPUs (AMD EPYC)."]}}